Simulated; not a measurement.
{"formula": "AlCl3", "space_group": "C2/m", "property": "infrared spectrum", "method": {"name": "r²SCAN+rVV10, from the harmonic vibrations at Γ and the Born charges, with the response to a field in r²SCAN", "program": "dft", "known_error": "In our tests of r²SCAN on 200 measured infrared and Raman lines of 41 crystals, half of the frequencies were within 1.6% and nine in ten within 7%, soft ones worst, but no intensity was compared with a measurement."}, "notes": ["By symmetry, the optical modes are 6Ag + 6Bg, seen in Raman spectra alone; and 4Au + 5Bu, seen in infrared spectra alone.", "Only a few kinds of bond are examined in naming a mode's motion, so it may also stretch others.", "The lines are at their harmonic, transverse frequencies. Stability away from Γ wasn't calculated. Intensities are areas, averaged over directions and for a mole of the formula as it's written. A relative one has the largest as 100, and is null where symmetry forbids the line. Brackets give the direction of the field that is absorbed. Only the main shares of the kinetic energy are given.", "The remaining notes are on the crystal's structure and ground state.", "The gap of a halide in r²SCAN+rVV10 is typically 25 to 35% too narrow, by our tests."], "caution": "Some of these results are doubtful; see the notes after them.", "values": {"infrared_active_lines": 9, "strongest_line_cm-1": 321, "its_intensity_km_per_mol": 426, "total_intensity_km_per_mol": 1192, "highest_polar_longitudinal_frequency_cm-1": 496, "lines": [{"frequency_cm-1": 119, "symmetry": "Bg", "relative_intensity": null, "raman_active": true, "kinetic_energy": "Cl 100%"}, {"frequency_cm-1": 121, "symmetry": "Ag", "relative_intensity": null, "raman_active": true, "kinetic_energy": "Cl 100%"}, {"frequency_cm-1": 142, "symmetry": "Bu (⊥ b)", "relative_intensity": 0, "raman_active": false, "kinetic_energy": "Cl 97%"}, {"frequency_cm-1": 174, "symmetry": "Ag", "relative_intensity": null, "raman_active": true, "kinetic_energy": "Cl 100%"}, {"frequency_cm-1": 176, "symmetry": "Bg", "relative_intensity": null, "raman_active": true, "kinetic_energy": "Al 64%, Cl 36%"}, {"frequency_cm-1": 177, "symmetry": "Bu (⊥ b)", "relative_intensity": 11, "raman_active": false, "kinetic_energy": "Cl 87%"}, {"frequency_cm-1": 179, "symmetry": "Au (∥ b)", "relative_intensity": 12, "raman_active": false, "kinetic_energy": "Cl 87%"}, {"frequency_cm-1": 200, "symmetry": "Bg", "relative_intensity": null, "raman_active": true, "kinetic_energy": "Cl 99%"}, {"frequency_cm-1": 204, "symmetry": "Ag", "relative_intensity": null, "raman_active": true, "kinetic_energy": "Cl 99%"}, {"frequency_cm-1": 248, "symmetry": "Bu (⊥ b)", "relative_intensity": 3, "raman_active": false, "kinetic_energy": "Cl 100%"}, {"frequency_cm-1": 248, "symmetry": "Au (∥ b)", "relative_intensity": 3, "raman_active": false, "kinetic_energy": "Cl 100%"}, {"frequency_cm-1": 256, "symmetry": "Ag", "relative_intensity": null, "raman_active": true, "kinetic_energy": "Cl 68%, Al 32%"}, {"frequency_cm-1": 257, "symmetry": "Bg", "relative_intensity": null, "raman_active": true, "kinetic_energy": "Cl 67%, Al 33%"}, {"frequency_cm-1": 308, "symmetry": "Au (∥ b)", "relative_intensity": 2, "raman_active": false, "kinetic_energy": "Cl 98%"}, {"frequency_cm-1": 309, "symmetry": "Ag", "relative_intensity": null, "raman_active": true, "kinetic_energy": "Cl 100%"}, {"frequency_cm-1": 314, "symmetry": "Bg", "relative_intensity": null, "raman_active": true, "kinetic_energy": "Cl 64%, Al 36%", "motion": "stretches Al–Cl"}, {"frequency_cm-1": 321, "symmetry": "Bu (⊥ b)", "relative_intensity": 100, "raman_active": false, "kinetic_energy": "Al 67%, Cl 33%", "motion": "stretches Al–Cl"}, {"frequency_cm-1": 323, "symmetry": "Au (∥ b)", "relative_intensity": 97, "raman_active": false, "kinetic_energy": "Al 65%, Cl 35%", "motion": "stretches Al–Cl"}, {"frequency_cm-1": 391, "symmetry": "Ag", "relative_intensity": null, "raman_active": true, "kinetic_energy": "Al 67%, Cl 33%", "motion": "stretches Al–Cl"}, {"frequency_cm-1": 391, "symmetry": "Bg", "relative_intensity": null, "raman_active": true, "kinetic_energy": "Al 66%, Cl 34%", "motion": "stretches Al–Cl"}, {"frequency_cm-1": 448, "symmetry": "Bu (⊥ b)", "relative_intensity": 52, "raman_active": false, "kinetic_energy": "Al 77%, Cl 23%", "motion": "stretches Al–Cl"}]}, "structure": {"cell": {"a": 5.924, "b": 10.254, "c": 6.12, "beta": 108.36}, "sites": [["Al", "4g", 0, 0.1665, 0], ["Cl", "4i", 0.2165, 0, 0.2294], ["Cl", "8j", 0.2478, 0.1783, 0.7727]], "relaxed_in": "r²SCAN+rVV10", "starting_structure": "a measured one from the Crystallography Open Database"}, "ground_state": {"method": "r²SCAN+rVV10", "program": "dft", "energy_above_hull_meV_per_atom": 0, "magnetic_order": "none"}, "notes_on_the_results": {"notes": ["The second strongest line, at 323 cm⁻¹, is 97% as strong as the strongest, so a small error could make them change places.", "The Born charges, as means over directions and each element's atoms, are 2.88 for Al and −0.96 for Cl. A line's dipole needn't follow from the mean Born charges, since their principal values run from 2.19 to 3.23 for Al and from −1.47 to −0.49 for Cl."]}, "run_times": {"this_property": ["r²SCAN+rVV10 finite-difference Γ-point phonons with their ground state (8 atoms, 60 k-points): 42 s on 4 vCPUs (AMD EPYC 9R45).", "r²SCAN DFPT permittivity and Born charges with their ground state (8 atoms, 60 k-points, further k-points of its own for the field's response): 12 s on 4 vCPUs (Intel Xeon 6975P-C).", "Together these used 3.6 vCPU-minutes."]}}